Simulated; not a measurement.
{"formula": "Ca3ZnAl3Ge2", "space_group": "P-62m", "property": "orbital make-up of the electronic states", "method": {"name": "r²SCAN, with Löwdin's projections of the states", "program": "our DFT code", "known_error": "In our tests on 61 crystals, our DFT code and VASP agreed within 0.05 eV on a centre and 1 point on a share nine times in ten, but another choice of orbitals often changes a share by 10 to 60% of itself, and typically moves a centre by 0.1 eV, or by 0.3 for an early metal's d and 0.7 for a metal's p."}, "notes": ["Our DFT code projects the states on free atoms' orbitals, made orthogonal by Löwdin's method, and our own script averages over energy, so counts and shares are approximate.", "A shell's centre is the mean energy of the middle 80% of its filled states, over all its element's atoms, and its marks are the means around their 10% and 90% points. Its count includes its share of the bonds, so a formally empty shell has one too.", "In our tests against measurement (in arXiv:1505.05245 and arXiv:2007.11150), r²SCAN put the d states of Zn and Cd 1.6 to 3.2 eV too high.", "Energies are from the Fermi level, and states are counted down to −17 eV. A shell may have gaps between its marks, so its centre is a mean and needn't be a level. Weight in a distant band can pull a mark far out, and the centre too.", "Densities of states are of both spins, and are converged to about 5%, except beside narrow peaks and in dips. Those at the Fermi level are averaged over about 0.1 eV, so beside a steep edge they take in its tail.", "The rest of the states lies in shells that aren't named, such as most elements' outer s, or in no orbital, as between the atoms. Most metals' empty p shells aren't projected on, so their neighbours' counts and shares take in part of that weight.", "The empty d shell of Ca is projected on for the shares, and not for the counts.", "The d shell of Ca is wide enough to take in part of the neighbours' states, so its weight at the Fermi level can be too high."], "values": {"filled_shells": {"Zn 3d": {"electrons_per_atom": 9.9, "centre_eV": -7.81, "lower_mark_eV": -8.0, "upper_mark_eV": -7.6}, "Al 3p": {"electrons_per_atom": 2.6, "centre_eV": -3.29, "lower_mark_eV": -8.1, "upper_mark_eV": -0.9}, "Ge 4s": {"electrons_per_atom": 1.5, "centre_eV": -8.62, "lower_mark_eV": -9.8, "upper_mark_eV": -3.9}, "Ge 4p": {"electrons_per_atom": 3.6, "centre_eV": -2.51, "lower_mark_eV": -5.2, "upper_mark_eV": -1.0}}, "states_at_the_fermi_level_per_eV_per_atom": 0.3, "mean_states_per_eV_per_atom_in_ranges_from_the_fermi_level": {"−1.5 to 0 eV": 0.36, "−0.3 to 0 eV": 0.22, "0 to 0.3 eV": 0.37, "0 to 1.5 eV": 0.33}, "shares_at_the_fermi_level_percent": {"Al 3p": 35, "Ca 3d": 28, "Ge 4p": 16, "Ge 4s": 4, "Zn 3d": 1, "the rest": 16}, "states_at_the_fermi_level_per_eV_per_atom_of_its_element": {"Ca 3d": 0.26, "Zn 3d": 0.022, "Al 3p": 0.32, "Ge 4s": 0.052, "Ge 4p": 0.22}}, "structure": {"cell": {"a": 7.031, "c": 4.371}, "sites": [["Ca", "3f", 0.4191, 0, 0], ["Zn", "1a", 0, 0, 0], ["Al", "3g", 0.7616, 0, 0.5], ["Ge", "2d", "1/3", "2/3", 0.5]], "relaxed_in": "r²SCAN", "starting_structure": "a calculated one from the Alexandria database"}, "ground_state": {"method": "r²SCAN", "program": "our DFT code", "energy_above_hull_meV_per_atom": 9, "magnetic_order": "none"}, "notes_on_the_results": {"notes": ["Within 1.5 eV of the Fermi level the density of states, per eV and atom and averaged over about 0.1 eV, is highest (0.79) at −1.35 eV. Within 1.5 eV of the Fermi level it is lowest (0.19) at −0.45 eV."]}, "run_times": {"this_property": ["Our DFT code, r²SCAN single point with density of states, 2 runs (9 atoms, 288 k-points, 1,815-point k-mesh for the density of states): 15 to 17 s each on 16 vCPUs (AMD EPYC).", "Of these, the runs added for the analysis of the shells (methods run: r²SCAN) used 4.5 vCPU-minutes.", "Of these, the runs added for the analysis of the Fermi level (methods run: r²SCAN) used 4.0 vCPU-minutes.", "A calculation may also rest on runs that weren't added for it."]}}